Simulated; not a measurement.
{"formula": "Ni7GaSb2As2", "space_group": "I4/mmm", "property": "Mössbauer parameters", "of": {"nucleus": "121Sb"}, "method": {"name": "r²SCAN", "program": "dft", "known_error": "In our tests its isomer shifts missed 16 measured ones by 0.5 mm/s on average, and its quadrupole couplings missed 83 measured ones of various elements, three of them Sb's, by 10% in the median."}, "notes": ["The parameters are for atoms at rest. Velocities are for the γ ray of 37.13 keV. The coupling is eQVzz, for the ground level's tabulated quadrupole moment Q of −543 mb (Stone, IAEA, INDC(NDS)-0833, 2021).", "The isomer shift is against InSb, from the density at the nucleus by a straight line that is fitted to the measured shifts of 16 sites. In our tests that line put InSb itself at +0.47 mm/s, and not at zero. How well it ranks similar crystals hasn't been tested.", "Spin–orbit coupling is left out, which can move the gradients at and beside Sb. In our tests it moved some heavy elements' by next to nothing, and Bi's in Bi₂Se₃ by over half."], "structure": {"cell": {"a": 3.594, "c": 28.138}, "sites": [["Ni", "2a", 0, 0, 0], ["Ni", "4e", 0, 0, 0.1954], ["Ni", "8g", 0, 0.5, 0.0621], ["Ga", "2b", 0, 0, 0.5], ["Sb", "4e", 0, 0, 0.288], ["As", "4e", 0, 0, 0.113]], "relaxed_in": "r²SCAN", "starting_structure": "a calculated one from the Alexandria database"}, "values": {"sites": {"Sb": {"isomer_shift_mm_per_s": -0.59, "quadrupole_coupling_mm_per_s": -1.68, "Vzz_1e21_V_per_m2": 3.84, "asymmetry": 0, "Vzz_axis": "along c (towards a neighbouring Ni)"}}}, "ground_state": {"method": "r²SCAN", "program": "dft", "energy_above_hull_meV_per_atom": 61, "magnetic_order": "none"}, "notes_on_the_results": {"notes": ["By Löwdin's projections, Sb's valence shell holds 1.76 s and 3.35 p electrons, of which the p orbital along the axis of Vzz holds 1.09 electrons, and the two across it 1.13 each on average. These counts move charge from anions to cations, so they compare only between sites with like neighbours, and to about 0.03 electron. In our tests an imbalance of under 0.2 electron followed the gradient poorly. In a few test crystals an s electron was worth about −19 mm/s of shift, and a p electron +1."]}, "run_times": {"this_property": ["r²SCAN single point with electric field gradients (12 atoms, 1,323 k-points): 25 s on 16 vCPUs (Intel Xeon).", "r²SCAN single point with electric field gradients (12 atoms, 484 k-points): 29 s on 4 vCPUs (Intel Xeon).", "r²SCAN single point (12 atoms, 484 k-points): 53 s on 4 vCPUs (Intel Xeon).", "Together these used 12 vCPU-minutes."]}}